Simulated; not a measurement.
{"formula": "InZrCl5", "space_group": "C2/c", "property": "electric field gradients and quadrupole couplings", "method": {"name": "r²SCAN+rVV10", "program": "dft", "known_error": "In our tests on 74 crystals, 83 quadrupole couplings of various elements lay typically 10% from the measured ones, and within 25% four times in five, though small ones can be far off."}, "notes": ["The gradients are for atoms at rest. Vzz is the tensor's principal value of largest size. A coupling is the size of eQVzz/h, for the isotope's tabulated quadrupole moment Q (Stone, IAEA, INDC(NDS)-0833, 2021). A site's number counts its element's sites in the structure's order.", "Spin–orbit coupling is left out, which can move the gradients at and beside In. In our tests it moved some heavy elements' by next to nothing, and Bi's in Bi₂Se₃ by over half.", "The remaining notes are on the crystal's structure and ground state.", "The gap of a halide in r²SCAN+rVV10 is typically 25 to 35% too narrow, by our tests."], "caution": "The crystal's structure or ground state is in some doubt; see the notes after the results.", "values": {"sites": {"In": {"Vzz_1e21_V_per_m2": -2.83, "asymmetry": 0.48, "isotope": "115In", "quadrupole_coupling_size_MHz": 52.9, "highest_NQR_line_MHz": 8.65}, "Zr": {"Vzz_1e21_V_per_m2": 16.3, "asymmetry": 0.34, "isotope": "91Zr", "quadrupole_coupling_size_MHz": 69.2, "highest_NQR_line_MHz": 20.3}, "Cl1": {"Vzz_1e21_V_per_m2": 12.2, "asymmetry": 0.43, "Vzz_axis": "along c (towards a neighbouring Zr)", "isotope": "35Cl", "quadrupole_coupling_size_MHz": 24.1, "highest_NQR_line_MHz": 12.4}, "Cl2": {"Vzz_1e21_V_per_m2": -4.92, "asymmetry": 0.58, "Vzz_axis": "at 83° to its shortest bond (to Zr)", "isotope": "35Cl", "quadrupole_coupling_size_MHz": 9.72, "highest_NQR_line_MHz": 5.13}, "Cl3": {"Vzz_1e21_V_per_m2": 3.75, "asymmetry": 0.39, "Vzz_axis": "towards a neighbouring Zr", "isotope": "35Cl", "quadrupole_coupling_size_MHz": 7.42, "highest_NQR_line_MHz": 3.8}}}, "structure": {"cell": {"a": 11.521, "b": 7.237, "c": 10.298, "beta": 114.35}, "sites": [["In", "4e", 0, 0.4934, 0.25], ["Zr", "4a", 0, 0, 0], ["Cl", "4e", 0, 0.0463, 0.25], ["Cl", "8f", 0.1147, 0.2926, 1.0336], ["Cl", "8f", 0.1967, 0.168, 0.6147]], "relaxed_in": "r²SCAN+rVV10", "starting_structure": "a calculated one from the Alexandria database"}, "ground_state": {"method": "r²SCAN+rVV10", "program": "dft", "energy_above_hull_meV_per_atom": 70, "magnetic_order": "none"}, "notes_on_the_results": {"notes": ["By Löwdin's projections, Cl1's p orbital along the axis of Vzz holds 1.69 electrons, and the two across it 1.87 each on average; Cl2's p orbital along the axis of Vzz holds 1.85 electrons, and the two across it 1.77 each on average; Cl3's p orbital along the axis of Vzz holds 1.74 electrons, and the two across it 1.83 each on average. These counts move charge from anions to cations, so they compare only between sites with like neighbours, and to about 0.03 electron. In our tests an imbalance of under 0.2 electron followed the gradient poorly.", "The remaining notes are on the crystal's structure and ground state.", "The crystal's relaxation moved far from the starting structure."]}, "run_times": {"this_property": ["r²SCAN+rVV10 single point with electric field gradients (14 atoms, 98 k-points): 18 s on 16 vCPUs (Intel Xeon).", "r²SCAN+rVV10 single point (14 atoms, 98 k-points): 8 s on 16 vCPUs (AMD EPYC).", "Together these used 6.9 vCPU-minutes."]}}